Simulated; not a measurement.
{"formula": "Sm2FeN3", "space_group": "Immm", "property": "relaxed structure and formation energy", "method": {"name": "r²SCAN", "program": "our DFT code", "known_error": "On compounds of trivalent lanthanides with 4f in the core in our tests, it missed measured volumes by 1.5% and five formation enthalpies by 0.1 eV per atom on average. Its competing phases and elements may have used any of our builds. Put on one zero, their energies agreed within 0.13 meV per atom in nine of ten, but about one magnetic run in fifty ended in another state."}, "notes": ["A learned potential took the relaxation's first steps, and DFT finished it. No distortion of lower symmetry was looked for, except any that an order of spins or orbitals brings, so the crystal may be unstable against one.", "The hull is built from a list of measured and predicted phases of these elements, in the same method. Most of those were relaxed by a learned potential and then loosely by DFT, which in a few left the potential's cell as it was.", "A label such as N1 counts that element's sites, in the structure's order.", "Our list of phases has no other structure of this formula, so none was compared.", "Sm is calculated as trivalent, with its 4f electrons held in the core, so their moment and levels are left out. Its PAW file is pslibrary's, regenerated with an added f projector that was set by agreement with VASP.", "Holding 4f in the core leaves false steps in formation energy from one lanthanide to the next. The energy above the hull mostly cancels these steps. A frozen 4f shell overstates the lanthanides' contraction. In our r²SCAN tests against measured cells, insulators' volumes were typically 2% too large with Pr or Nd and 1 to 2% too small with Dy to Tm, against 0.5% too large with Y, La or Lu. Sm's empty 4f level may really lie below the conduction band, and narrow the gap.", "Its gap is called direct or indirect in the zone of the magnetic cell, which is twice as large as the crystal's primitive cell and folds its bands.", "r²SCAN can choose the wrong magnetic order, or give one to a crystal that really has none."], "caution": "Some of these results are doubtful; see the notes after them.", "structure": {"cell": {"a": 3.505, "b": 3.713, "c": 12.427}, "sites": [["Sm", "4i", 0, 0, 0.3517], ["Fe", "2a", 0, 0, 0], ["N", "2d", 0.5, 0, 0.5], ["N", "4i", 0, 0, 0.1588]], "relaxed_in": "r²SCAN", "before_relaxation": {"source": "a guess, made by putting other elements into another crystal's structure, and relaxing or resizing it with learned potentials", "space_group": "Immm", "cell": {"a": 3.444, "b": 3.815, "c": 12.475}, "sites": [["Sm", "4i", 0, 0, 0.353], ["Fe", "2a", 0, 0, 0], ["N", "2d", 0.5, 0, 0.5], ["N", "4i", 0, 0, 0.1573]]}}, "values": {"formation_energy_eV_per_atom": -1.3, "energy_above_hull_meV_per_atom": 0, "band_gap_eV": 0.73, "gap_is_direct": false, "least_direct_gap_eV": 0.78, "density_g_per_cm3": 8.18, "volume_Å3_per_atom": 13.48, "magnetic_order_without_4f_moments": "antiferromagnetic", "kind_of_order_is_decided_in_this_method": true, "net_moment_without_4f_moments_μB_per_formula_unit": 0.0, "dimensions_of_bonding": 3, "is_polar": false, "nearest_neighbours_Å": {"Fe–N": 1.86, "Sm–N": 2.4}, "neighbours": {"Sm": "7 N (1 at 2.40, 2 at 2.54 and 4 at 2.56 Å), 4 Fe at 3.15 Å and 9 Sm at 3.51 to 3.71 Å", "Fe": "4 N (2 at 1.86 and 2 at 1.97 Å) and 8 Sm at 3.15 Å", "N1": "2 Fe at 1.86 Å (180° apart) and 4 Sm at 2.54 Å", "N2": "1 Fe at 1.97 Å and 5 Sm (1 at 2.40 and 4 at 2.56 Å)"}, "shortest_distances_of_other_pairs_Å": {"Fe–Fe": 3.51}, "lowest_mixture_of_other_formulas": [{"formula": "SmN", "space_group": "Fm-3m", "share_of_atoms": 0.667, "formation_energy_eV_per_atom": -1.745, "structure_is_from": "the Materials Project"}, {"formula": "FeN", "space_group": "F-43m", "share_of_atoms": 0.333, "formation_energy_eV_per_atom": -0.15, "structure_is_from": "the Materials Project"}], "energy_above_that_mixture_meV_per_atom": -86}, "notes_on_the_results": {"notes": ["Through its 7 N, Sm shares faces with 2 Sm, edges with 7 Sm and 4 Fe, and corners with 6 Sm and 1 Fe. Through its 4 N, Fe shares edges with 8 Sm, and corners with 2 Sm and 2 Fe (Fe–N–Fe 180°).", "The formation energy is relative to rhombohedral Sm, ferromagnetic bcc Fe and N₂ molecules.", "The relaxed crystal is itself among the listed phases, one built by analogy with a form of Ce₂MnN₃.", "Without a U, the gap in r²SCAN of a compound with moments on an open d shell can be several times too narrow."]}, "run_times": {"relaxation_and_ground_state": ["The learned potential PET-OMat, first guess at the structure, which DFT may not use (6 atoms): 10 s on 4 vCPUs (AMD EPYC).", "Our DFT code, r²SCAN single point, 4 runs (6 atoms): from 8 s (144 k-points, spin-polarised) to 27 s (1,125 k-points, spin-polarised) on 4 vCPUs (Intel Xeon), summing to 55 s.", "Our DFT code, r²SCAN single point, 7 runs (spin-polarised): from 9 s (12 atoms, 288 k-points, light settings) to 36 s (24 atoms, 144 k-points) on 16 vCPUs (Intel Xeon), summing to 2.5 min.", "Our DFT code, r²SCAN relaxation, 4 runs (spin-polarised, 6 steps): from 9 s (12 atoms, 120 k-points) to 27 s (24 atoms, 64 k-points) on 16 vCPUs (Intel Xeon), summing to 57 s.", "Our DFT code, r²SCAN single point with band energies, 3 runs (12 atoms, 288 k-points, spin-polarised): from 15 s (bands at 42 k-points) to 32 s (bands at 268 k-points) on 16 vCPUs (Intel Xeon), summing to 64 s.", "Together these used 76 vCPU-minutes."]}}